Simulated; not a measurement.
{"molecule": "ZnCl(StBu)", "what": "The cross section and rate for the ionisation of (tert-butanethiolato)chlorozinc by electrons, with its polarisability, in the gas", "formula": "C4H9ClSZn", "ligands": {"StBu": "tert-butanethiolato"}, "about": "Each species is calculated as one molecule in vacuum, in its lowest form found. Molecules are chosen to fill series, and some have never been made.", "series": ["The ions of ZnClX, in the gas"], "method": {"structure": "The lowest form found of the neutral, a singlet, from starts that the learned potential OrbMol-v2 proposed. It was relaxed in ωB97X-D3(BJ), in PySCF.", "cross_section": "The binary-encounter-Bethe (BEB) model of Kim and Rudd (Phys. Rev. A 50, 3954), a formula with no fitted constant, on the binding and kinetic energies of Hartree–Fock orbitals from PySCF 2.15.1. Those are in def2-TZVP. The level with the largest share (96%) of the orbital that ωB97X-D3(BJ)'s ion lacks is moved to ωB97M-V's vertical ionisation energy, as is any that lies above that, and the others keep Hartree–Fock's energies, which are often too deep. The rates depend strongly on those levels, so they're rougher than the peak. It's the total over all the ions that a collision gives, but leaves out excitation followed by autoionisation. Orbitals of like energies are listed together. Atoms beyond Ne have that basis uncontracted, and SBKJC core potentials, after Huo and Kim (Chem. Phys. Lett. 319, 576). Ionisation from those cores is left out.", "on_G₀W₀'s_levels": "The same sum, on ωB97X-D3(BJ)'s orbitals in that basis, with their binding energies from PySCF's G₀W₀ (density-fitted, by analytic continuation), and with no level moved. Each estimates a band of the photoelectron spectrum, without spin–orbit coupling, though beyond about 20 eV a real band often breaks up into satellites. Levels that DFT puts deeper than 40 eV only keep DFT's energies, and are marked so. A level's make-up is Löwdin's, in the free atoms' orbitals.", "dipole_and_polarisability": "ωB97M-V without its VV10 term, in PySCF, with all electrons in x2c-TZVPPall and diffuse functions. The polarisability is the electronic part alone, from the dipole in small static fields."}, "checks_against_measurements": ["On 13 measured peak cross sections of main-group molecules (etchants, CO2 and halides of Si, Ga, Ge and Sn), BEB on Hartree–Fock's levels is off by a mean of 1.54 Å² (20.6%), and it misses the limits that were set beforehand (20% in values, 50% in their differences, and 85% of those with the right sign). Its mean signed error is -9.8%, and its largest is 3.71 Å². Its differences between related molecules are 38% off, and 10 of the 11 that are clearly not zero have the right sign. On those 13, BEB on G₀W₀'s levels is off by 22.7%, and misses the limits too. On 7 more (alcohols, oxides of nitrogen and C2H2), which are too few to judge, the two are off by 12.5% and 20.6%, or 16.1% and 19.5% with a rough value for SiMe4.", "The rates, and the cross sections away from the peak, aren't checked.", "On 240 measured photoelectron bands up to 20 eV, of 50 small closed-shell molecules with no metal (matched in order), G₀W₀ is off by a mean of 0.24 eV (1.6%) and at most 1.0 eV, which passes the limit of 3% that was set beforehand. On 58 measured first bands of closed shells, many with heavy atoms, G₀W₀ is off by a mean of 0.15 eV (1.3%) and at most 0.5 eV, which passes the limit of 3% that was set beforehand. Radicals' aren't checked.", "On 16 measured polarisabilities (of hydrides, halides, three metallocenes and OsO4), ωB97M-V is off by a mean of 0.31 Å³ (3.6%), which passes the limit of 6% that was set beforehand, as do its trends. It had no case like this one, so this counts as unchecked."], "vertical_ionisation_energy_eV": {"ωB97M-V": 8.98, "PBE0-D3(BJ)": 8.84, "r²SCAN-D4": 8.78, "B2GP-PLYP-D3(BJ)": 8.94}, "Hartree–Fock_orbitals_[binding_eV,kinetic_eV,electrons]": [[9.6, 23.2, 2, "moved to the ionisation energy"], [10.9, 24.4, 2], [12.1, 29.4, 2], [12.2, 25.0, 4], [13.4, 33.4, 4], [13.7, 30.4, 2], [14.4, 28.5, 2], [15.2, 26.6, 4], [16.9, 26.0, 6], [20.1, 40.1, 2], [22.4, 251.5, 2], [22.9, 300.0, 8], [25.3, 39.1, 2], [25.8, 34.9, 4], [28.8, 22.0, 2], [30.5, 32.2, 2], [107.5, 151.1, 6], [159.7, 79.2, 2], [306.0, 435.9, 8]], "BEB_cross_section_Å²": {"10 eV": 0.212, "12 eV": 0.769, "15 eV": 2.77, "20 eV": 7.1, "30 eV": 13.3, "50 eV": 18.4, "70 eV": 19.4, "100 eV": 18.9, "200 eV": 15.0, "500 eV": 8.99, "1000 eV": 5.53}, "its_peak": {"eV": 73, "Å²": 19.4}, "BEB_rate_coefficient_for_Maxwellian_electrons_m³_per_s": {"kT = 2 eV": {"value": 5e-16, "with_the_methods'_highest_and_lowest_ionisation_energies": [5e-16, 5.4e-16]}, "kT = 3 eV": {"value": 3.9e-15, "with_the_methods'_highest_and_lowest_ionisation_energies": [3.9e-15, 4.1e-15]}, "kT = 5 eV": {"value": 2.6e-14, "with_the_methods'_highest_and_lowest_ionisation_energies": [2.6e-14, 2.6e-14]}, "kT = 10 eV": {"value": 1.3e-13, "with_the_methods'_highest_and_lowest_ionisation_energies": [1.3e-13, 1.4e-13]}}, "on_G₀W₀'s_levels": {"G₀W₀_levels_[binding_eV,kinetic_eV,electrons,make-up]": [[9.1, 26.3, 2, "90% S 3p"], [10.5, 26.2, 2, "68% S 3p"], [11.5, 27.7, 2, "96% Cl 3p"], [11.5, 30.9, 2, "86% Cl 3p"], [11.6, 28.3, 2, "34% C 2p, 33% S 3p"], [12.5, 34.3, 4, "68% C 2p, 26% H 1s"], [13.0, 39.6, 2, "66% Cl 3p"], [13.6, 29.3, 2, "57% C 2p, 41% H 1s"], [14.3, 27.9, 4, "59% C 2p, 34% H 1s"], [15.6, 27.1, 2, "68% C 2p, 25% H 1s"], [15.7, 32.7, 4, "57% C 2p, 24% H 1s"], [17.6, 183.7, 2, "56% Zn 3d"], [18.0, 297.3, 8, "98% Zn 3d"], [18.4, 112.1, 2, "31% Zn 3d, 20% C 2p"], [21.7, 24.7, 2, "51% S 3s, 20% C 2p"], [22.8, 35.1, 4, "46% C 2s, 32% H 1s"], [24.4, 18.7, 2, "91% Cl 3s"], [26.2, 32.2, 2, "60% C 2s"], [91.6, 150.5, 6, "100% Zn 3p", "DFT's"], [138.9, 78.8, 2, "100% Zn 3s", "DFT's"], [280.1, 435.5, 8, "99% C 1s", "DFT's"]], "BEB_cross_section_Å²": {"10 eV": 0.159, "12 eV": 0.876, "15 eV": 3.32, "20 eV": 8.13, "30 eV": 14.9, "50 eV": 20.3, "70 eV": 21.4, "100 eV": 20.7, "200 eV": 16.6, "500 eV": 9.96, "1000 eV": 6.14}, "its_peak": {"eV": 72, "Å²": 21.4}, "BEB_rate_coefficient_for_Maxwellian_electrons_m³_per_s": {"kT = 2 eV": 5.5e-16, "kT = 3 eV": 4.5e-15, "kT = 5 eV": 2.9e-14, "kT = 10 eV": 1.5e-13}, "agreement": "Its first level, at 9.14 eV, is 2% above ωB97M-V's vertical ionisation energy. Its peak is 10% above that on Hartree–Fock's levels, and its rate at kT = 3 eV is 14% above theirs."}, "in_ωB97M-V": {"dipole_moment_D": 2.54, "mean_polarisability_Å³": 16.4}, "atoms_in_ωB97X-D3(BJ)_Å": "Zn 0.000 0.000 0.000; Cl -1.019 1.125 -1.451; C 0.900 1.262 2.914; C 1.923 0.289 2.323; C 2.754 -0.347 3.443; C 2.841 1.012 1.333; S 1.062 -1.117 1.488; H 0.205 0.742 3.590; H 1.412 2.058 3.481; H 0.305 1.753 2.124; H 3.303 0.435 3.994; H 3.485 -1.061 3.034; H 2.109 -0.884 4.155; H 2.264 1.501 0.529; H 3.416 1.800 1.849; H 3.549 0.312 0.866", "run_times": ["ωB97X-D3(BJ) relaxations of a neutral species, with its vibrations, and its single points in four functionals and with spin–orbit coupling, and its ions at that structure, its Hartree–Fock orbitals and its dipole in small fields, in PySCF (16 atoms): 599 s on 8 vCPUs (AMD EPYC).", "ωB97X-D3(BJ) single points of a neutral and its cation, with the neutral's Hartree–Fock orbitals and G0W0 levels, in PySCF (16 atoms): 162 s on 8 vCPUs (Intel Xeon)."]}